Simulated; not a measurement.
{"formula": "Np2Rh2In", "space_group": "P4/mbm", "property": "orbital make-up of the electronic states", "method": {"name": "r²SCAN, with Löwdin's projections of the states", "program": "our DFT code", "known_error": "In our tests on 61 crystals, our DFT code and VASP agreed within 0.05 eV on a centre and 1 point on a share nine times in ten, but another choice of orbitals often changes a share by 10 to 60% of itself, and typically moves a centre by 0.1 eV, or by 0.3 for an early metal's d and 0.7 for a metal's p."}, "notes": ["Our DFT code projects the states on free atoms' orbitals, made orthogonal by Löwdin's method, and our own script averages over energy, so counts and shares are approximate.", "A shell's centre is the mean energy of the middle 80% of its filled states, over all its element's atoms, and its marks are the means around their 10% and 90% points. Its count includes its share of the bonds, so a formally empty shell has one too.", "Energies are from the Fermi level, and states are counted down to −12 eV, or −17 for Np 6d, In 5s and In 5p. A shell may have gaps between its marks, so its centre is a mean and needn't be a level. Weight in a distant band can pull a mark far out, and the centre too.", "In reality the 5f states of Np are much changed by spin–orbit coupling and by correlation, which are left out, so their figures are only a rough guide.", "Densities of states are of both spins, and are converged to about 5%, except beside narrow peaks and in dips. Those at the Fermi level are averaged over about 0.1 eV, so beside a steep edge they take in its tail.", "The rest of the states lies in shells that aren't named, such as most elements' outer s, or in no orbital, as between the atoms. Most metals' empty p shells aren't projected on, so their neighbours' counts and shares take in part of that weight.", "The d shell of Np is wide enough to take in part of the neighbours' states, so its weight in the filled states and at the Fermi level can be too high.", "These states are calculated without spin–orbit coupling, which would split In 5p.", "The remaining notes are on the crystal's structure and ground state.", "A partly filled 5f shell has several states in r²SCAN, and a calculation can end in one that is up to 0.1 eV per atom above the lowest, with another gap and another ranking of the magnetic orders. In our tests, r²SCAN's volumes for metals with moments on uranium, plutonium or americium ran from 6% too small to 15% too large.", "The ground state's moments on neptunium are the spins alone, without the orbital moments that spin–orbit coupling brings. The real moments on neptunium, and their order, may be quite different, and in many such metals they vanish.", "DFT can miss strong correlation in the 5f bands of neptunium, so the real states at the Fermi level may be quite different.", "r²SCAN can give a metal moments that are too large, or that the real one lacks, and can choose the wrong order."], "caution": "The crystal's structure or ground state is in some doubt; see the notes after the results.", "values": {"filled_shells": {"Np 6d": {"electrons_per_atom": 2.4, "centre_eV": -2.63, "lower_mark_eV": -5.0, "upper_mark_eV": -0.5}, "Np 5f": {"electrons_per_atom": 4.1, "centre_eV": -0.88, "lower_mark_eV": -2.3, "upper_mark_eV": -0.3}, "Rh 4d": {"electrons_per_atom": 8.3, "centre_eV": -2.66, "lower_mark_eV": -3.8, "upper_mark_eV": -1.2}, "In 5s": {"electrons_per_atom": 1.1, "centre_eV": -5.8, "lower_mark_eV": -7.0, "upper_mark_eV": -1.7}, "In 5p": {"electrons_per_atom": 1.8, "centre_eV": -2.4, "lower_mark_eV": -4.3, "upper_mark_eV": -0.5}}, "states_at_the_fermi_level_per_eV_per_atom": 0.76, "mean_states_per_eV_per_atom_in_ranges_from_the_fermi_level": {"−1.5 to 0 eV": 1.51, "−0.3 to 0 eV": 1.05, "0 to 0.3 eV": 0.72, "0 to 1.5 eV": 1.2}, "shares_at_the_fermi_level_percent": {"Np 5f": 38, "Np 6d": 22, "Rh 4d": 21, "In 5p": 10, "In 5s": 1, "the rest": 8}, "states_at_the_fermi_level_per_eV_per_atom_of_its_element": {"Np 6d": 0.42, "Np 5f": 0.73, "Rh 4d": 0.4, "In 5s": 0.051, "In 5p": 0.37}}, "structure": {"cell": {"a": 7.533, "c": 3.774}, "sites": [["Np", "4g", 0.167, 0.667, 0], ["Rh", "4h", 0.3627, 0.8627, 0.5], ["In", "2b", 0, 0, 0.5]], "relaxed_in": "r²SCAN", "starting_structure": "a calculated one from the Materials Project"}, "ground_state": {"method": "r²SCAN", "program": "our DFT code", "energy_above_hull_meV_per_atom": 0, "magnetic_order": "antiferromagnetic"}, "notes_on_the_results": {"notes": ["Within 1.5 eV of the Fermi level the density of states, per eV and atom and averaged over about 0.1 eV, is highest (3.00) at −0.80 eV. It stays above half of that from −1.03 to −0.53 eV. Within 1.5 eV of the Fermi level it is lowest (0.66) at −1.45 eV.", "The remaining notes are on the crystal's structure and ground state.", "In its magnetic order, a distortion shifts atoms by up to 0.07 Å, which is averaged out in the structure that is given."]}, "run_times": {"this_property": ["Our DFT code, r²SCAN single point with density of states (20 atoms, 6×6×6 k-mesh, 11×11×11 k-mesh for the density of states, spin-polarised): 3.7 min on 16 vCPUs (AMD EPYC)."]}}